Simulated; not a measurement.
{"formula": "Mg6PdAu2", "space_group": "P-3m1", "property": "plasma frequency and Fermi velocity", "method": {"name": "r²SCAN", "program": "The DFT code and BoltzTraP2 26.3.1", "known_error": "In our tests on 28 metals, its plasma frequencies missed the measured ones by 13% in the median and were mostly too high, most of all in the magnets Fe and FeSn, at 1.7 and 2.6 times the measured."}, "notes": ["BoltzTraP2 interpolated the bands from 1040 irreducible k-points. The sums over the Fermi surface are at 300 K, without spin–orbit coupling. The plasma frequency is Drude's, unscreened. All electrons are taken to have one mean free path λ, which isn't calculated. Correlations that make electrons heavier are left out."], "structure": {"cell": {"a": 4.669, "c": 8.675}, "sites": [["Mg", "2c", 0, 0, 0.3], ["Mg", "2d", "1/3", "2/3", 0.0872], ["Mg", "2d", "1/3", "2/3", 0.4371], ["Pd", "1a", 0, 0, 0], ["Au", "2d", "1/3", "2/3", 0.7552]], "relaxed_in": "r²SCAN", "starting_structure": "a calculated one from the Alexandria database"}, "values": {"plasma_frequency_eV": 6.79, "rms_fermi_velocity_1e5_m_per_s": 10.3, "resistivity_times_mean_free_path_1e-16_ohm_m2": 11.5, "lowest_plasma_frequency_eV": 6.28, "highest_plasma_frequency_eV": 7.03, "resistivity_times_mean_free_path_along_best_axis_1e-16_ohm_m2": 11.0, "resistivity_times_mean_free_path_along_worst_axis_1e-16_ohm_m2": 12.6}, "ground_state": {"method": "r²SCAN", "program": "dft", "energy_above_hull_meV_per_atom": 62, "magnetic_order": "none"}, "notes_on_the_results": {"notes": ["The plasma frequency is 7.03 eV in the ab plane and 6.28 along c, with a root mean square of 6.79. On their own k-mesh, these sums have 0.30 states per eV and atom at the Fermi level.", "The resistivity times λ is 11.0 × 10⁻¹⁶ Ω m² in the ab plane and 12.6 along c, with a harmonic mean of 11.5."]}, "run_times": {"this_property": ["r²SCAN single point with band energies (9 atoms, 375 k-points, bands at 69 k-points): 14 s on 4 vCPUs (AMD EPYC).", "r²SCAN single point with band energies, 6 runs (9 atoms, 375 k-points): from 8 s (bands at 161 k-points) to 19 s (bands at 1,040 k-points) on 16 vCPUs (AMD EPYC), summing to 72 s.", "BoltzTraP2, band interpolation and Boltzmann transport, 4 runs (9 atoms, 7 bands): from 11 s (69 irreducible k-points) to 17 s (1,040 irreducible k-points) on 4 vCPUs (AMD EPYC), summing to 58 s.", "Together these used 24 vCPU-minutes."]}}